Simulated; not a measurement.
{"formula": "C14H17NO2", "space_group": "P2_1", "property": "electric field gradients and quadrupole couplings", "method": {"name": "r²SCAN+rVV10", "program": "dft", "known_error": "In our tests on 74 crystals, 83 quadrupole couplings of various elements lay typically 10% from the measured ones, and within 25% four times in five, though small ones can be far off."}, "notes": ["The gradients are for atoms at rest. Vzz is the tensor's principal value of largest size. A coupling is the size of eQVzz/h, for the isotope's tabulated quadrupole moment Q (Stone, IAEA, INDC(NDS)-0833, 2021). A site's number counts its element's sites in the structure's order.", "Our tests had no ²H, and no ¹⁴N in a molecule. Where water or a CH₃, NH₃ or NH₄ group turns, a measured coupling is an average, and can be far smaller.", "The remaining notes are on the crystal's structure and ground state.", "In a crystal of molecules, the gap in r²SCAN+rVV10 was typically 35 to 45% narrower than by G₀W₀ in our tests."], "caution": "Some of these results are doubtful; see the notes after them.", "structure": {"cell": {"a": 7.61, "b": 7.831, "c": 9.927, "beta": 109.87}, "sites": [["C", "2a", -0.0007, 0, 0.3643], ["C", "2a", 0.0189, 0.5457, 0.7891], ["C", "2a", 0.0275, 0.8683, 0.785], ["C", "2a", 0.1458, 0.7055, 0.8222], ["C", "2a", 0.1748, 0.5731, 0.6169], ["C", "2a", 0.2014, 0.7056, 0.0854], ["C", "2a", 0.2774, 0.7126, 0.9757], ["C", "2a", 0.3137, 0.7161, 0.2282], ["C", "2a", 0.4196, 0.7903, 0.7521], ["C", "2a", 0.4181, 0.2432, 0.8454], ["C", "2a", 0.4411, 0.2331, 0.1045], ["C", "2a", 0.4709, 0.7295, 0.0103], ["C", "2a", 0.4943, 0.237, 0.7368], ["C", "2a", 0.5027, 0.7964, 0.6327], ["H", "2a", 0.009, 0.8633, 0.3877], ["H", "2a", 0.0519, 0.3827, 0.1425], ["H", "2a", 0.0699, 0.3641, 0.3248], ["H", "2a", 0.0514, 0.6901, 0.0577], ["H", "2a", 0.0879, 0.4434, 0.8627], ["H", "2a", 0.1159, 0.0709, 0.1993], ["H", "2a", 0.122, 0.0609, 0.4415], ["H", "2a", 0.1156, 0.9815, 0.7969], ["H", "2a", 0.2528, 0.7061, 0.3121], ["H", "2a", 0.2682, 0.2577, 0.8184], ["H", "2a", 0.3219, 0.3208, 0.0735], ["H", "2a", 0.3778, 0.9217, 0.7643], ["H", "2a", 0.3957, 0.8406, 0.5337], ["H", "2a", 0.3887, 0.1059, 0.1178], ["H", "2a", 0.3867, 0.3923, 0.3367], ["H", "2a", 0.4054, 0.2459, 0.6255], ["H", "2a", 0.4762, 0.5668, 0.5682], ["O", "2a", 0.2325, 0.5358, 0.5182], ["O", "2a", 0.4159, 0.1414, 0.3893], ["N", "2a", 0.2519, 0.6853, 0.7234]], "relaxed_in": "r²SCAN+rVV10", "starting_structure": "a measured one from the Crystallography Open Database"}, "values": {"sites": {"C1": {"Vzz_1e21_V_per_m2": 0.64, "asymmetry": 0.91}, "C2": {"Vzz_1e21_V_per_m2": -1.07, "asymmetry": 0.87}, "C3": {"Vzz_1e21_V_per_m2": 0.88, "asymmetry": 0.78}, "C4": {"Vzz_1e21_V_per_m2": 2.69, "asymmetry": 0.08}, "C5": {"Vzz_1e21_V_per_m2": 3.44, "asymmetry": 0.59}, "C6": {"Vzz_1e21_V_per_m2": 2.6, "asymmetry": 0.28}, "C7": {"Vzz_1e21_V_per_m2": 2.44, "asymmetry": 0.39}, "C8": {"Vzz_1e21_V_per_m2": 2.96, "asymmetry": 0.08}, "C9": {"Vzz_1e21_V_per_m2": 3.08, "asymmetry": 0.27}, "C10": {"Vzz_1e21_V_per_m2": 2.51, "asymmetry": 0.35}, "C11": {"Vzz_1e21_V_per_m2": -0.62, "asymmetry": 0.47}, "C12": {"Vzz_1e21_V_per_m2": 2.65, "asymmetry": 0.29}, "C13": {"Vzz_1e21_V_per_m2": 3.12, "asymmetry": 0.02}, "C14": {"Vzz_1e21_V_per_m2": 3.22, "asymmetry": 0.43}, "H1": {"Vzz_1e21_V_per_m2": 2.78, "asymmetry": 0.02, "isotope": "2H", "quadrupole_coupling_size_MHz": 0.192, "highest_NQR_line_MHz": 0.145}, "H2": {"Vzz_1e21_V_per_m2": 2.83, "asymmetry": 0.03, "isotope": "2H", "quadrupole_coupling_size_MHz": 0.195, "highest_NQR_line_MHz": 0.148}, "H3": {"Vzz_1e21_V_per_m2": 2.69, "asymmetry": 0.04, "isotope": "2H", "quadrupole_coupling_size_MHz": 0.186, "highest_NQR_line_MHz": 0.141}, "H4": {"Vzz_1e21_V_per_m2": 2.87, "asymmetry": 0.07, "isotope": "2H", "quadrupole_coupling_size_MHz": 0.198, "highest_NQR_line_MHz": 0.152}, "H5": {"Vzz_1e21_V_per_m2": 2.8, "asymmetry": 0.03, "isotope": "2H", "quadrupole_coupling_size_MHz": 0.193, "highest_NQR_line_MHz": 0.146}, "H6": {"Vzz_1e21_V_per_m2": 2.75, "asymmetry": 0.03, "isotope": "2H", "quadrupole_coupling_size_MHz": 0.19, "highest_NQR_line_MHz": 0.144}, "H7": {"Vzz_1e21_V_per_m2": 2.7, "asymmetry": 0.01, "isotope": "2H", "quadrupole_coupling_size_MHz": 0.186, "highest_NQR_line_MHz": 0.14}, "H8": {"Vzz_1e21_V_per_m2": 2.81, "asymmetry": 0.04, "isotope": "2H", "quadrupole_coupling_size_MHz": 0.194, "highest_NQR_line_MHz": 0.147}, "H9": {"Vzz_1e21_V_per_m2": 2.83, "asymmetry": 0.07, "isotope": "2H", "quadrupole_coupling_size_MHz": 0.196, "highest_NQR_line_MHz": 0.15}, "H10": {"Vzz_1e21_V_per_m2": 2.9, "asymmetry": 0.07, "isotope": "2H", "quadrupole_coupling_size_MHz": 0.2, "highest_NQR_line_MHz": 0.154}, "H11": {"Vzz_1e21_V_per_m2": 2.73, "asymmetry": 0.04, "isotope": "2H", "quadrupole_coupling_size_MHz": 0.189, "highest_NQR_line_MHz": 0.143}, "H12": {"Vzz_1e21_V_per_m2": 2.59, "asymmetry": 0.05, "isotope": "2H", "quadrupole_coupling_size_MHz": 0.179, "highest_NQR_line_MHz": 0.136}, "H13": {"Vzz_1e21_V_per_m2": 2.64, "asymmetry": 0.07, "isotope": "2H", "quadrupole_coupling_size_MHz": 0.182, "highest_NQR_line_MHz": 0.14}, "H14": {"Vzz_1e21_V_per_m2": 2.66, "asymmetry": 0.01, "isotope": "2H", "quadrupole_coupling_size_MHz": 0.184, "highest_NQR_line_MHz": 0.138}, "H15": {"Vzz_1e21_V_per_m2": 2.69, "asymmetry": 0.06, "isotope": "2H", "quadrupole_coupling_size_MHz": 0.186, "highest_NQR_line_MHz": 0.142}, "H16": {"Vzz_1e21_V_per_m2": 2.8, "asymmetry": 0.07, "isotope": "2H", "quadrupole_coupling_size_MHz": 0.194, "highest_NQR_line_MHz": 0.148}, "H17": {"Vzz_1e21_V_per_m2": 3.49, "asymmetry": 0.14, "isotope": "2H", "quadrupole_coupling_size_MHz": 0.241, "highest_NQR_line_MHz": 0.19}, "O1": {"Vzz_1e21_V_per_m2": -13.6, "asymmetry": 0.48, "isotope": "17O", "quadrupole_coupling_size_MHz": 8.4, "highest_NQR_line_MHz": 2.42}, "O2": {"Vzz_1e21_V_per_m2": -16.3, "asymmetry": 0.96, "isotope": "17O", "quadrupole_coupling_size_MHz": 10.1, "highest_NQR_line_MHz": 2.68}, "N": {"Vzz_1e21_V_per_m2": -7.87, "asymmetry": 0.05, "Vzz_axis": "at 89° to its shortest bond (to C)", "isotope": "14N", "quadrupole_coupling_size_MHz": 3.89, "highest_NQR_line_MHz": 2.97}}}, "ground_state": {"method": "r²SCAN+rVV10", "program": "dft", "energy_above_hull_meV_per_atom": 131, "magnetic_order": "none"}, "notes_on_the_results": {"notes": ["Among the atoms of N, Vzz lies along 2 different directions.", "By Löwdin's projections, N's p orbital along the axis of Vzz holds 1.57 electrons, and the two across it 1.18 each on average. These counts move charge from anions to cations, so they compare only between sites with like neighbours, and to about 0.03 electron. In our tests such counts followed large changes of a gradient, but not always those of about 10%.", "Where the asymmetry is near 1, Vzz's sign and axis say little."]}, "run_times": {"this_property": ["r²SCAN+rVV10 single point with electric field gradients (68 atoms, 72 k-points): 27 s on 16 vCPUs (Intel Xeon).", "r²SCAN+rVV10 single point (68 atoms, 72 k-points): 35 s on 16 vCPUs (AMD EPYC).", "Together these used 17 vCPU-minutes."]}}